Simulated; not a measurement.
{"formula": "Ti6RhBi2", "space_group": "P-62m", "property": "plasma frequency and Fermi velocity", "method": {"name": "r²SCAN", "program": "The DFT code and BoltzTraP2 26.3.1", "known_error": "In our tests on 28 metals, its plasma frequencies missed the measured ones by 13% in the median and were mostly too high, most of all in the magnets Fe and FeSn, at 1.7 and 2.6 times the measured."}, "notes": ["BoltzTraP2 interpolated the bands from 724 irreducible k-points. The sums over the Fermi surface are at 300 K, without spin–orbit coupling, averaged over magnetic domains. The plasma frequency is Drude's, unscreened. All electrons are taken to have one mean free path λ, which isn't calculated. Correlations that make electrons heavier are left out.", "These are the figures of the magnetic order that is given, and can change much with that order."], "caution": "The crystal's structure or ground state is in some doubt; see the notes after the results.", "structure": {"cell": {"a": 7.482, "c": 3.506}, "sites": [["Ti", "3f", 0.3869, 0, 0], ["Ti", "3g", 0.7577, 0, 0.5], ["Rh", "1a", 0, 0, 0], ["Bi", "2d", "1/3", "2/3", 0.5]], "relaxed_in": "r²SCAN", "starting_structure": "a calculated one from the Open Quantum Materials Database"}, "values": {"plasma_frequency_eV": 1.51, "rms_fermi_velocity_1e5_m_per_s": 2.03, "resistivity_times_mean_free_path_1e-16_ohm_m2": 48.2, "lowest_plasma_frequency_eV": 1.17, "highest_plasma_frequency_eV": 2.02, "resistivity_times_mean_free_path_along_best_axis_1e-16_ohm_m2": 28.8, "resistivity_times_mean_free_path_along_worst_axis_1e-16_ohm_m2": 72.9}, "ground_state": {"method": "r²SCAN", "program": "dft", "energy_above_hull_meV_per_atom": 83, "magnetic_order": "antiferromagnetic"}, "notes_on_the_results": {"notes": ["The plasma frequency is 1.17 eV in the ab plane and 2.02 along c, with a root mean square of 1.51. On their own k-mesh, these sums have 0.40 states per eV and atom at the Fermi level.", "The resistivity times λ is 72.9 × 10⁻¹⁶ Ω m² in the ab plane and 28.8 along c, with a harmonic mean of 48.2.", "The remaining notes are on the crystal's structure and ground state.", "Only some starts reach its moments, and DFT often gives such a metal moments that the real one lacks, so this one's may not be real.", "In its magnetic order, a distortion shifts atoms by up to 0.02 Å, which is averaged out in the structure that is given."]}, "run_times": {"this_property": ["r²SCAN single point with band energies, 8 runs (18 atoms, 512 k-points, spin-polarised): from 1.8 min (bands at 48 k-points) to 4.4 min (bands at 320 k-points) on 16 vCPUs (AMD EPYC), summing to 26 min.", "BoltzTraP2, band interpolation and Boltzmann transport, 4 runs (18 atoms, 22 bands): from 8 s (48 irreducible k-points) to 13 s (724 irreducible k-points) on 4 vCPUs (AMD EPYC), summing to 39 s.", "Together these used 6.9 vCPU-hours."]}}